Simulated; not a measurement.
{"material": "amorphous SiO₂/largely crystalline HfO₂ with an oxide layer of 75% W and 25% Pb", "family": "dipole layers between amorphous silica and largely crystalline hafnia", "design": {"dopant": "Pb", "codopant": "W", "share": 75}, "added_cations_1e14_per_cm2": {"Pb": 1.81, "W": 5.44}, "method": "Learned potentials made this structure. NEP89 quenched the two films, and PET-MAD relaxed them, and then, with every mass set to 25 u, melted the middle of the stack at 5000 K, held it at 3200 K for 4.5 ps, cooled it to 1400 K in 9 ps and then to 100 K, and relaxed it. r²SCAN at 500 eV (PAW, Γ point, dipole correction) then relaxed it for up to 12 steps, towards 0.12 eV/Å. Atoms tagged 0 stayed where the potentials put them, and those tagged 2 moved as one body. The undoped stacks' and crystalline oxides' values were calculated beforehand in the DFT code, with the same PAW files. A threshold shift is the vacuum step of a blank, which is the same stack with a layer of HfO₂, less this stack's.", "check_against_measurements": "This method missed its check: for six elements, differences between mean shifts were 0.32 V off, where 0.25 was allowed and predicting no change gives 0.44. That supports a large change's direction, and not its size. The other quantities are unchecked. No measured shift was compared for Pb. No measured shift was compared for W.", "limits": "There is no silicon channel, gate metal or fixed charge, and the layer was put at the interface by hand. The potentials have no explicit long-range electrostatics. PET-MAD's energies favour large dipoles more than r²SCAN's do, so it probably exaggerates differences between layers. The slab's free faces can set its gap. The melt's height is fixed by an assumed volume for each oxide, which the added thickness mostly repeats.", "note": "This is one small glass. Its step scatters from glass to glass by 0.6 to 1.2 V, depending on the layer, so only the mean of many is a prediction. A state's shares are as the DFT code divides it among the atoms, and another division would give other shares.", "zero_of_the_shifts": "The blank only adds HfO₂ to HfO₂, which should shift nothing, yet its vacuum step lies 0.26 ± 0.05 V from that of the stack with no layer, for an unknown cause. So the zero of these shifts is unsure by about that much, and those from the blank were mostly more negative than the measured ones.", "threshold_shift_of_all_cells_V": {"mean": -0.523, "standard_error": 0.065, "cells": 128, "mean_from_the_stack_with_no_layer": -0.258}, "r2SCAN": {"vacuum_step_hafnia_less_silica_eV": 0.418, "slab_gap_eV": 1.859, "highest_filled_state_shares": {"O": 0.94, "Si": 0.0, "Hf": 0.06, "W": 0.0, "Pb": 0.0}, "lowest_empty_state_shares": {"O": 0.39, "Si": 0.03, "Hf": 0.0, "W": 0.58, "Pb": 0.0}, "threshold_shift_V": -2.093, "largest_force_left_eV_per_angstrom": 0.414, "dopants": {"Pb": {"effective_coordination_number": 2.89, "oxygen_bond_angstrom": 2.298, "share_of_its_oxygens_on_Si": 0.33, "share_of_its_oxygens_on_Hf": 0.5}, "W": {"effective_coordination_number": 4.46, "oxygen_bond_angstrom": 1.836, "share_of_its_oxygens_on_Si": 0.25, "share_of_its_oxygens_on_Hf": 0.5}}, "Si_O_Si_bridges": 43, "oxygens_on_one_Si": 10, "O_O_bonds": 0}, "structure_from_the_learned_potentials": {"cell_angstrom": [10.5, 10.5, 31.0], "elements": "O O O Si O O O Si Si Si O O O O Si O O O O O O O O O O Si Si O O O Si Si O Si O O Si O O O Si Si Si O Si O O Si O O O O O O O O Si O Si O O Si Si O Si O Si Si O Si O O O Hf O O Hf O O Hf O O O Hf O O Hf Hf Hf O O Hf Hf O O O Hf Hf O O O O O O O Hf O Hf Hf Hf O O O O O O O Hf O O Hf O O Hf O Hf O O O Hf Hf O Hf O O O O O O O O Hf Hf O W O O O O W O W O O Pb W O Pb O O O O O O O O O W O O W O", "tags": "1001110110101101100000101001101011100010000010100111001000101100001101112212211111121222211122112122221221111212122211112211211111112121122221211111111111111111111111111111", "positions_angstrom": [[6.804, 10.294, 12.134], [8.244, 7.063, 5.389], [1.873, 1.411, 7.208], [1.959, 2.508, 11.389], [2.319, 7.535, 14.801], [2.646, 6.606, 10.387], [1.326, 9.439, 7.477], [7.708, 6.136, 11.35], [9.66, 2.486, 9.853], [7.905, 9.722, 8.684], [6.771, 2.436, 12.4], [9.821, 8.393, 6.667], [7.358, 7.699, 11.705], [1.996, 3.141, 12.884], [4.308, 3.884, 6.597], [0.576, 10.256, 12.297], [5.451, 3.514, 10.429], [9.495, 9.501, 9.014], [7.973, 9.884, 5.473], [5.726, 4.216, 5.874], [7.394, 2.097, 5.741], [3.8, 10.243, 7.702], [8.934, 1.067, 13.061], [7.485, 3.846, 7.79], [7.647, 5.966, 9.727], [7.238, 3.66, 6.177], [0.405, 1.994, 6.957], [0.452, 2.406, 10.832], [9.131, 5.813, 12.1], [1.698, 5.361, 7.944], [2.931, 2.129, 18.13], [2.68, 9.256, 8.325], [2.811, 3.64, 10.522], [1.957, 10.055, 11.439], [8.468, 1.545, 10.531], [7.784, 0.582, 7.803], [1.443, 4.853, 6.413], [3.001, 4.612, 5.903], [4.508, 3.841, 12.847], [8.394, 4.509, 5.399], [8.338, 4.94, 8.648], [3.43, 1.327, 7.597], [1.965, 6.646, 8.883], [0.536, 7.417, 8.94], [6.418, 8.948, 11.232], [4.382, 4.26, 8.201], [9.19, 4.028, 9.713], [0.031, 8.687, 8.07], [7.431, 8.528, 7.645], [2.147, 9.689, 9.842], [7.21, 1.755, 16.232], [2.642, 1.041, 11.513], [0.649, 3.451, 6.32], [0.347, 5.81, 5.61], [6.806, 9.575, 9.812], [4.195, 2.248, 6.51], [9.213, 5.822, 5.925], [9.158, 5.789, 7.552], [5.873, 3.721, 11.981], [9.852, 1.128, 6.077], [3.727, 6.355, 12.604], [10.042, 10.471, 13.569], [8.248, 0.815, 6.249], [3.086, 7.684, 8.264], [8.273, 8.459, 6.23], [10.147, 2.132, 8.352], [3.485, 7.525, 11.493], [4.12, 3.39, 9.548], [3.798, 1.894, 9.07], [7.739, 1.192, 11.987], [2.634, 8.749, 12.125], [6.657, 5.133, 12.07], [9.234, 0.976, 23.336], [5.311, 9.813, 24.036], [8.918, 6.666, 14.684], [4.037, 2.67, 25.234], [5.51, 6.134, 23.724], [2.746, 0.468, 20.769], [8.565, 5.367, 17.252], [0.802, 4.3, 20.391], [9.695, 8.798, 18.928], [4.91, 2.428, 21.502], [4.531, 5.073, 19.156], [2.93, 7.696, 24.98], [6.837, 4.038, 20.681], [1.142, 4.346, 23.541], [5.404, 2.6, 23.694], [7.864, 0.934, 24.872], [0.473, 6.343, 23.524], [6.955, 1.226, 20.277], [9.238, 6.447, 19.504], [4.992, 0.679, 20.545], [2.69, 4.349, 24.843], [3.491, 9.651, 25.429], [8.904, 3.552, 22.935], [7.298, 7.025, 22.652], [0.072, 2.545, 23.801], [8.272, 10.234, 19.348], [6.109, 8.082, 24.525], [6.959, 5.921, 25.221], [3.896, 4.254, 23.198], [6.424, 4.319, 23.317], [5.262, 9.46, 16.616], [8.824, 9.455, 24.834], [1.236, 8.291, 24.071], [8.253, 2.614, 21.152], [9.276, 3.799, 19.912], [2.781, 6.382, 19.348], [7.716, 5.083, 19.204], [8.085, 7.555, 24.395], [0.809, 0.422, 18.698], [9.233, 2.604, 25.353], [0.506, 5.312, 15.396], [1.559, 2.679, 25.406], [1.66, 6.105, 25.285], [1.214, 0.688, 23.865], [6.612, 3.945, 17.919], [6.435, 7.946, 21.041], [0.404, 9.872, 21.351], [3.69, 3.232, 17.225], [10.321, 9.784, 23.272], [3.964, 7.724, 23.322], [9.68, 7.875, 22.802], [9.241, 7.271, 17.647], [6.248, 10.491, 25.611], [4.663, 4.442, 21.091], [9.928, 2.711, 16.717], [6.291, 9.509, 19.204], [9.42, 1.135, 20.259], [10.186, 7.796, 20.681], [4.922, 4.794, 17.11], [8.225, 8.944, 20.933], [7.996, 4.247, 24.719], [5.22, 6.275, 21.584], [6.527, 0.872, 23.307], [0.19, 5.87, 21.571], [4.197, 7.94, 18.804], [6.758, 2.686, 25.202], [9.389, 5.98, 24.731], [3.914, 0.874, 23.358], [4.115, 5.962, 25.243], [7.716, 3.634, 16.189], [2.789, 1.07, 25.004], [0.696, 2.395, 21.568], [1.071, 0.906, 20.406], [5.99, 4.203, 15.474], [1.98, 1.465, 16.933], [5.622, 6.719, 16.793], [8.946, 3.98, 14.285], [0.109, 1.117, 16.768], [6.722, 6.93, 19.256], [1.741, 6.521, 16.036], [1.594, 7.718, 20.162], [3.094, 6.133, 17.193], [7.402, 8.51, 14.733], [5.678, 8.223, 17.818], [9.353, 9.137, 14.041], [5.139, 1.301, 15.984], [0.587, 7.618, 16.868], [1.189, 5.304, 18.764], [5.386, 9.53, 21.738], [7.687, 8.354, 17.054], [1.137, 5.501, 13.009], [2.68, 5.004, 20.887], [9.174, 0.271, 17.405], [3.039, 4.896, 14.927], [0.217, 0.623, 14.971], [9.82, 5.432, 13.835], [4.155, 1.189, 18.689], [4.918, 8.287, 11.151], [2.883, 4.789, 13.216], [1.928, 2.607, 19.355]]}, "structure_after_r2SCAN": {"cell_angstrom": [10.5, 10.5, 31.0], "elements": "O O O Si O O O Si Si Si O O O O Si O O O O O O O O O O Si Si O O O Si Si O Si O O Si O O O Si Si Si O Si O O Si O O O O O O O O Si O Si O O Si Si O Si O Si Si O Si O O O Hf O O Hf O O Hf O O O Hf O O Hf Hf Hf O O Hf Hf O O O Hf Hf O O O O O O O Hf O Hf Hf Hf O O O O O O O Hf O O Hf O O Hf O Hf O O O Hf Hf O Hf O O O O O O O O Hf Hf O W O O O O W O W O O Pb W O Pb O O O O O O O O O W O O W O", "tags": "1001110110101101100000101001101011100010000010100111001000101100001101112212211111121222211122112122221221111212122211112211211111112121122221211111111111111111111111111111", "positions_angstrom": [[6.842, 10.307, 12.103], [8.244, 7.063, 5.389], [1.873, 1.411, 7.208], [2.041, 2.495, 11.41], [2.919, 7.943, 14.632], [2.668, 6.599, 10.359], [1.326, 9.439, 7.477], [7.796, 6.179, 11.278], [9.719, 2.501, 9.87], [7.905, 9.722, 8.684], [6.88, 2.428, 12.402], [9.821, 8.393, 6.667], [7.366, 7.717, 11.626], [2.108, 3.121, 12.901], [4.308, 3.884, 6.597], [0.625, 10.285, 12.217], [5.54, 3.502, 10.416], [9.495, 9.501, 9.014], [7.973, 9.884, 5.473], [5.726, 4.216, 5.874], [7.394, 2.097, 5.741], [3.8, 10.243, 7.702], [8.977, 0.954, 13.106], [7.485, 3.846, 7.79], [7.626, 5.991, 9.66], [7.238, 3.66, 6.177], [0.405, 1.994, 6.957], [0.55, 2.456, 10.799], [9.33, 5.996, 11.814], [1.698, 5.361, 7.944], [3.329, 2.488, 17.863], [2.68, 9.256, 8.325], [2.916, 3.648, 10.572], [2.014, 10.054, 11.417], [8.575, 1.533, 10.566], [7.784, 0.582, 7.803], [1.443, 4.853, 6.413], [3.001, 4.612, 5.903], [4.653, 3.841, 12.861], [8.394, 4.509, 5.399], [8.338, 4.94, 8.648], [3.43, 1.327, 7.597], [1.965, 6.646, 8.883], [0.536, 7.417, 8.94], [6.429, 8.976, 11.206], [4.382, 4.26, 8.201], [9.197, 4.029, 9.706], [0.031, 8.687, 8.07], [7.431, 8.528, 7.645], [2.164, 9.717, 9.817], [7.605, 2.147, 16.061], [2.725, 1.028, 11.502], [0.649, 3.451, 6.32], [0.347, 5.81, 5.61], [6.798, 9.623, 9.79], [4.195, 2.248, 6.51], [9.213, 5.822, 5.925], [9.158, 5.789, 7.552], [5.998, 3.722, 11.974], [9.852, 1.128, 6.077], [3.911, 6.327, 12.467], [10.213, 10.479, 13.585], [8.248, 0.815, 6.249], [3.086, 7.684, 8.264], [8.273, 8.459, 6.23], [10.147, 2.132, 8.352], [3.541, 7.522, 11.44], [4.191, 3.377, 9.562], [3.798, 1.894, 9.07], [7.827, 1.167, 12.011], [2.652, 8.717, 12.07], [6.861, 5.089, 12.023], [9.667, 1.374, 23.112], [5.744, 10.21, 23.813], [8.689, 6.627, 14.317], [4.47, 3.068, 25.011], [5.943, 6.531, 23.501], [3.139, 0.837, 20.534], [9.019, 5.744, 17.054], [1.204, 4.692, 20.175], [10.124, 9.178, 18.708], [5.307, 2.813, 21.258], [4.931, 5.443, 18.926], [3.363, 8.093, 24.757], [7.243, 4.431, 20.459], [1.575, 4.744, 23.318], [5.837, 2.998, 23.47], [8.297, 1.331, 24.649], [0.906, 6.74, 23.3], [7.353, 1.617, 20.034], [9.644, 6.849, 19.296], [5.392, 1.072, 20.319], [3.123, 4.747, 24.62], [3.924, 10.048, 25.206], [9.336, 3.943, 22.701], [7.726, 7.406, 22.426], [0.505, 2.942, 23.578], [8.686, 10.632, 19.174], [6.542, 8.479, 24.302], [7.392, 6.318, 24.998], [4.329, 4.651, 22.975], [6.857, 4.716, 23.094], [5.76, 9.815, 16.421], [9.257, 9.852, 24.611], [1.669, 8.688, 23.848], [8.643, 3.005, 20.941], [9.683, 4.191, 19.706], [3.164, 6.759, 19.099], [8.156, 5.477, 18.997], [8.518, 7.952, 24.172], [1.199, 0.787, 18.454], [9.666, 3.001, 25.13], [0.639, 6.086, 15.023], [1.992, 3.077, 25.183], [2.093, 6.502, 25.062], [1.647, 1.085, 23.642], [7.042, 4.323, 17.724], [6.848, 8.33, 20.844], [0.812, 10.275, 21.121], [4.112, 3.59, 16.967], [10.754, 10.181, 23.049], [4.397, 8.121, 23.099], [10.11, 8.269, 22.587], [9.751, 7.652, 17.448], [6.681, 10.888, 25.388], [5.073, 4.831, 20.874], [10.36, 3.03, 16.467], [6.72, 9.863, 18.988], [9.835, 1.543, 20.055], [10.619, 8.191, 20.478], [5.353, 5.159, 16.923], [8.649, 9.326, 20.725], [8.429, 4.644, 24.496], [5.634, 6.667, 21.351], [6.96, 1.269, 23.084], [0.602, 6.263, 21.343], [4.569, 8.319, 18.534], [7.191, 3.083, 24.979], [9.822, 6.377, 24.508], [4.347, 1.271, 23.135], [4.548, 6.359, 25.02], [8.124, 4.01, 16.007], [3.222, 1.467, 24.781], [1.148, 2.795, 21.321], [1.481, 1.306, 20.164], [6.412, 4.577, 15.271], [2.374, 1.82, 16.67], [6.034, 7.096, 16.548], [9.406, 4.114, 14.045], [0.498, 1.422, 16.578], [7.091, 7.3, 19.053], [2.177, 6.923, 15.768], [2.012, 8.097, 19.928], [3.499, 6.45, 16.923], [7.55, 8.659, 14.656], [6.104, 8.567, 17.648], [9.679, 9.1, 14.131], [5.551, 1.636, 15.799], [1.153, 8.054, 16.7], [1.558, 5.699, 18.526], [5.82, 9.937, 21.503], [8.139, 8.631, 16.841], [1.341, 5.539, 12.705], [3.081, 5.4, 20.633], [9.532, 0.661, 17.242], [2.996, 5.11, 14.804], [0.511, 0.775, 14.804], [9.968, 5.697, 13.6], [4.552, 1.55, 18.436], [4.927, 8.348, 11.068], [2.981, 4.798, 13.099], [2.322, 2.98, 19.08]]}, "run_times": ["melt and quench of 2 cells with the learned potential PET-MAD, 64 runs (172 atoms): 2,232 to 5,396 s each on 4 vCPUs (AMD EPYC, Intel Xeon).", "r²SCAN relaxation, 128 runs (172 atoms): 120 to 1,000 s each on 16 vCPUs (AMD EPYC, Intel Xeon).", "HSE06 single point, 4 runs (172 atoms): 479 to 562 s each on 16 vCPUs (AMD EPYC)."]}